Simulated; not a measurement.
{"formula": "TaAl", "space_group": "Cmmm", "property": "Bader charges", "method": {"name": "r²SCAN, with Bader's analysis of the density", "program": "our DFT code", "known_error": "In our tests on over 100 crystals, our DFT code's and VASP's mean charges of an element differed by 0.01 e in the median, and by about 0.3 e at most, in perchlorates, where our DFT code's match a calculation with all the electrons."}, "notes": ["A Bader charge is not an oxidation state: in a salt it's usually smaller, and in an alloy it also counts how the atoms share the space.", "Our own script averages the atoms' charges, and gives any maximum of the density on a bond between two like atoms of a non-metal or metalloid to those atoms.", "Electrons between the atoms, as in an electride, count as an atom's unless the density has a maximum there.", "The values leave out spin–orbit coupling."], "structure": {"cell": {"a": 3.799, "b": 4.153, "c": 4.195}, "sites": [["Ta", "2a", 0, 0, 0], ["Al", "2c", 0.5, 0, 0.5]], "relaxed_in": "r²SCAN", "starting_structure": "a calculated one from the Alexandria database"}, "values": {"mean_charges_e": {"Ta": -0.3, "Al": 0.3}, "mean_basin_volumes_Å3": {"Ta": 19.9, "Al": 13.2}}, "ground_state": {"method": "r²SCAN", "program": "our DFT code", "energy_above_hull_meV_per_atom": 51, "magnetic_order": "none"}, "run_times": {"this_property": ["Our DFT code, r²SCAN single point with Bader charges (2 atoms, 6,400 k-points): 17 s on 4 vCPUs (AMD EPYC)."]}}